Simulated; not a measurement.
{"formula": "MgPdBi", "space_group": "F-43m", "property": "relaxed structure and formation energy", "method": {"name": "r²SCAN", "program": "dft", "known_error": "On compounds other than oxides and halides in our tests, it missed measured formation enthalpies by 0.06 eV per atom and volumes by 1.6% on average. Its competing phases and elements may have used any of our builds. Put on one zero, their energies agreed within 0.13 meV per atom in nine of ten, but about one magnetic run in fifty ended in another state."}, "notes": ["A learned potential took the relaxation's first steps, and DFT finished it. No distortion of lower symmetry was looked for, except any that an order of spins or orbitals brings, so the crystal may be unstable against one.", "The values with spin–orbit coupling rest on a further run, with no atom moved. All the others leave it out. In our tests on four compounds of Pb, formation energies lay 0.12 eV per atom below measured enthalpies on average without the coupling, and 0.03 below with it.", "The hull is built from a list of measured and predicted phases of these elements, in the same method. Most of those were relaxed by a learned potential and then loosely by DFT, which in a few left the potential's cell as it was.", "In our tests the cohesive energies of 22 transition metals missed by 0.4 eV per atom on average, and a compound carries its elements' errors in proportion.", "Without spin–orbit coupling, which lowers free atoms of Tl, Pb, Bi and Po, the cohesive energy is too high.", "The states at the Fermi level are averaged over about 0.1 eV.", "The formation energy is relative to hcp Mg, fcc Pd (ferromagnetic in r²SCAN, unlike the real metal; the moments lower that metal by about 10 meV per Pd atom) and rhombohedral Bi."], "values": {"formation_energy_eV_per_atom": -0.501, "energy_above_hull_meV_per_atom": 0, "cohesive_energy_eV_per_atom": 3.2, "band_gap_eV": 0.0, "states_at_fermi_level_per_eV_per_atom": 0.37, "unenhanced_sommerfeld_coefficient_mJ_per_K2_per_mol_of_atoms": 0.87, "density_g_per_cm3": 8.36, "volume_Å3_per_atom": 22.48, "magnetic_order": "none", "formation_energy_with_spin_orbit_eV_per_atom": -0.465, "band_gap_with_spin_orbit_eV": 0.0, "states_at_fermi_level_with_spin_orbit_per_eV_per_atom": 0.35, "dimensions_of_bonding": 3, "is_polar": false, "nearest_neighbours_Å": {"Mg–Pd": 2.8, "Pd–Bi": 2.8}, "neighbours": {"Mg": "4 Pd at 2.80 Å and 6 Bi at 3.23 Å", "Pd": "4 Bi at 2.80 Å and 4 Mg at 2.80 Å", "Bi": "4 Pd at 2.80 Å and 6 Mg at 3.23 Å"}, "lowest_mixture_of_other_formulas": [{"formula": "MgPd", "space_group": "Pm-3m", "share_of_atoms": 0.667, "formation_energy_eV_per_atom": -0.717, "structure_is_from": "the Materials Project"}, {"formula": "Bi", "share_of_atoms": 0.333}], "energy_above_that_mixture_meV_per_atom": -23}, "structure": {"cell": {"a": 6.461}, "sites": [["Mg", "4a", 0, 0, 0], ["Pd", "4c", 0.25, 0.25, 0.25], ["Bi", "4b", 0.5, 0.5, 0.5]], "relaxed_in": "r²SCAN", "before_relaxation": {"source": "a calculated one, made by putting other elements into a structure from the Materials Project or the Crystallography Open Database and relaxing it with the learned potential PET-OMat", "space_group": "F-43m", "cell": {"a": 6.528}, "sites": [["Mg", "4a", 0, 0, 0], ["Pd", "4c", 0.25, 0.25, 0.25], ["Bi", "4b", 0.5, 0.5, 0.5]]}}, "notes_on_the_results": {"notes": ["Learned potentials relaxed some other structures of this formula and put them higher, and DFT didn't calculate them. The nearest is in space group Pnma, and is estimated to lie about 125 meV per atom higher.", "The relaxed crystal is itself among the listed phases, one built by analogy with a form of MgPdSb.", "No lower state came from starting with parallel spins."]}, "run_times": {"relaxation_and_ground_state": ["The learned potential PET-MAD, first guess at the structure, which DFT may not use (3 atoms): 16 s on 4 vCPUs (AMD EPYC).", "r²SCAN single point, 4 runs (3 atoms): from 5 s (8×8×8 k-mesh, light settings) to 7 s (8×8×8 k-mesh, spin-polarised, light settings) on 4 vCPUs (AMD EPYC), summing to 25 s.", "r²SCAN relaxation, 2 runs (3 atoms): 8 s (8×8×8 k-mesh, 4 steps) and 13 s (15×15×15 k-mesh, 3 steps) on 4 vCPUs (AMD EPYC).", "r²SCAN single point with band energies (3 atoms, 9×9×9 k-mesh, bands at 132 k-points): 9 s on 4 vCPUs (AMD EPYC).", "r²SCAN single point with density of states (3 atoms, 13×13×13 k-mesh): 11 s on 4 vCPUs (AMD EPYC).", "r²SCAN+SOC single point with density of states (3 atoms, 13×13×13 k-mesh): 16 s on 16 vCPUs (AMD EPYC).", "Together these used 9.7 vCPU-minutes."]}}